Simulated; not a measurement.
{"material": "amorphous Y₀.₈Sr₀.₂O₁.₂N₀.₁₃ on SiGe₃", "family": "amorphous insulators on silicon, germanium and other cubic channels", "design": {"channel": "SiGe3", "host": "Y", "guest": "Sr", "share": 0.2, "nitrogen": 0.1}, "what": "one cell of amorphous Y₀.₈Sr₀.₂O₁.₂N₀.₁₃", "formula": "Sr9Y36N6O54", "method": "Quenched from the melt with the learned potential PET-MAD, which also gave the vibrations, and relaxed with its cell in r²SCAN (our DFT code). The gap with vibrations is from one snapshot, so its difference from the gap at rest is noisy. A gap is at Γ. It passes over one filled level for every 20 anions, and up to as many empty ones that are spread over fewer than ten atoms. The optical permittivity is from r²SCAN in VASP.", "check_against_measurements": {"summary": "This method failed its check, against internal photoemission from one group on 12 channels and photoemission from seven groups on silicon. Between channels, a change in the insulator's conduction edge over the channel's valence edge was 0.68 eV off (root mean square), where 0.5 was allowed and predicting no change gives 0.70. A change of insulator was 0.69 eV off for electrons, against 0.64, and 0.87 for holes, against 0.92. Without silica, both were about twice as far off as predicting no change. Against internal photoemission, the conduction edges of insulators other than silica lay 0.5 eV too low on silicon, on average, and 0.5 eV too high on germanium. Barriers for holes were 0.7 eV too high on average, and Al₂O₃'s and HfO₂'s on silicon 0.9 to 2.3 eV too high. Nine of the alloy channels weren't compared, SiGe among them. The channel's gap, which the barrier for electrons subtracts, is unchecked, as are the density, the permittivity and the bonds.", "properties": {}}, "caveats": ["By our own rule, a cell is partly crystallised if its cations' strongest Bragg peak is over half a perfect crystal's. Glassy ones have 0.15 to 0.4 of it, and some lie between.", "The hybrid's gaps of these glasses can miss those of real films by about 2 eV either way. Silica's is 9.9 eV against a measured 8.9 (Afanas'ev and Stesmans, 2000)."], "quench_ps": 13.8, "partly_crystallised": false, "density_g_cm3": 4.87, "optical_permittivity_zz": 3.996, "gap_ev": {"r2scan": 2.867, "hse06": 3.596, "dielectric_dependent_pbe0": 4.312, "dielectric_dependent_pbe0_with_vibrations": 4.262}, "cations": {"Sr": {"anions_around": 6.111, "median_bond_angstrom": 2.539}, "Y": {"anions_around": 5.667, "median_bond_angstrom": 2.279}}, "largest_force_left_ev_angstrom": 0.051, "structure_from_learned_potential": {"lattice_angstrom": [[11.933, 0.0, 0.0], [0.0, 11.933, 0.0], [0.0, 0.0, 11.933]], "sites_fractional": [["O", 0.7664, 0.0147, 0.006], ["Sr", 0.1927, 0.4869, 0.5433], ["Y", 0.0097, 0.8055, 0.1719], ["Y", 0.3417, 0.146, 0.0869], ["Sr", 0.3527, 0.9008, 0.6219], ["Y", 0.6516, 0.7131, 0.6344], ["O", 0.3638, 0.7505, 0.0851], ["O", 0.0216, 0.3953, 0.4653], ["O", 0.8733, 0.7529, 0.0331], ["N", 0.4212, 0.5593, 0.2496], ["O", 0.2394, 0.293, 0.6717], ["O", 0.7852, 0.1409, 0.2578], ["Y", 0.7102, 0.6483, 0.91], ["Y", 0.1153, 0.7824, 0.4243], ["O", 0.6942, 0.3583, 0.2593], ["Y", 0.0913, 0.987, 0.6319], ["Sr", 0.1948, 0.8529, 0.9564], ["Y", 0.5355, 0.6655, 0.1432], ["Sr", 0.7193, 0.8569, 0.1515], ["Y", 0.0772, 0.3232, 0.0902], ["O", 0.952, 0.9709, 0.2528], ["O", 0.0452, 0.7365, 0.8371], ["O", 0.2192, 0.2234, 0.9779], ["O", 0.1713, 0.8152, 0.6028], ["N", 0.1875, 0.0655, 0.4811], ["Y", 0.564, 0.8867, 0.4052], ["Y", 0.3512, 0.8864, 0.216], ["O", 0.2213, 0.9947, 0.7727], ["O", 0.7963, 0.4805, 0.4188], ["Y", 0.6457, 0.3939, 0.737], ["O", 0.9322, 0.4119, 0.1824], ["O", 0.6137, 0.7689, 0.0006], ["Y", 0.3671, 0.1309, 0.4183], ["O", 0.4411, 0.1359, 0.5955], ["O", 0.2115, 0.4166, 0.1826], ["Y", 0.8794, 0.3601, 0.8872], ["O", 0.6019, 0.3596, 0.5658], ["Y", 0.5168, 0.3826, 0.98], ["Y", 0.933, 0.7727, 0.6659], ["O", 0.5299, 0.8284, 0.2333], ["O", 0.9435, 0.2215, 0.9869], ["O", 0.28, 0.5383, 0.7139], ["N", 0.4678, 0.3592, 0.7942], ["Y", 0.6557, 0.1387, 0.9215], ["Y", 0.9055, 0.0902, 0.1188], ["O", 0.9691, 0.8907, 0.5181], ["O", 0.8448, 0.3733, 0.6994], ["O", 0.4826, 0.2877, 0.3417], ["O", 0.7096, 0.6374, 0.2192], ["Y", 0.1189, 0.2349, 0.5346], ["Y", 0.9969, 0.6147, 0.9661], ["O", 0.1676, 0.8747, 0.2664], ["O", 0.0493, 0.433, 0.9301], ["O", 0.2909, 0.0898, 0.249], ["Y", 0.7942, 0.682, 0.3788], ["Y", 0.6066, 0.1929, 0.2476], ["O", 0.834, 0.5192, 0.9638], ["Y", 0.1814, 0.6899, 0.7274], ["Y", 0.6087, 0.4519, 0.4104], ["O", 0.2731, 0.2944, 0.4469], ["O", 0.7395, 0.8607, 0.3616], ["O", 0.0389, 0.6097, 0.6269], ["Y", 0.8766, 0.8893, 0.9076], ["O", 0.2138, 0.6258, 0.4043], ["O", 0.9391, 0.171, 0.4559], ["N", 0.9697, 0.7106, 0.327], ["O", 0.0298, 0.1979, 0.2182], ["O", 0.5621, 0.88, 0.6038], ["O", 0.7822, 0.7708, 0.7814], ["O", 0.0162, 0.9607, 0.0157], ["Sr", 0.3501, 0.1474, 0.7871], ["Y", 0.4129, 0.3347, 0.6006], ["Y", 0.9025, 0.4963, 0.5681], ["Y", 0.4016, 0.6509, 0.4089], ["O", 0.0222, 0.1626, 0.6808], ["O", 0.9576, 0.9433, 0.7569], ["O", 0.7403, 0.0677, 0.5389], ["Y", 0.2808, 0.5861, 0.1084], ["N", 0.1136, 0.6663, 0.0928], ["O", 0.692, 0.3253, 0.9218], ["O", 0.3445, 0.7529, 0.8024], ["O", 0.527, 0.0454, 0.8305], ["O", 0.3425, 0.9783, 0.0441], ["Y", 0.1173, 0.0535, 0.3072], ["Sr", 0.0709, 0.1051, 0.8724], ["Sr", 0.0603, 0.5349, 0.2862], ["Y", 0.4262, 0.5799, 0.8093], ["O", 0.5903, 0.6569, 0.4613], ["O", 0.8154, 0.6686, 0.5684], ["O", 0.3674, 0.5044, 0.9667], ["O", 0.721, 0.1621, 0.7544], ["N", 0.6085, 0.5835, 0.7615], ["O", 0.5224, 0.0524, 0.3406], ["Y", 0.8526, 0.9974, 0.4107], ["Sr", 0.2306, 0.3896, 0.8465], ["O", 0.379, 0.8402, 0.4154], ["O", 0.5211, 0.2085, 0.0695], ["Sr", 0.467, 0.8711, 0.9237], ["Y", 0.852, 0.1871, 0.6274], ["Y", 0.3445, 0.3996, 0.3138], ["Y", 0.6006, 0.0582, 0.6526], ["Y", 0.8838, 0.2974, 0.3262], ["Y", 0.7618, 0.4841, 0.1405], ["O", 0.6099, 0.5276, 0.0346], ["O", 0.4065, 0.4799, 0.4827]]}, "structure_after_r2scan": {"lattice_angstrom": [[12.082, 0.255, -0.064], [0.255, 11.931, 0.189], [-0.064, 0.189, 11.688]], "sites_fractional": [["O", 0.7723, 0.02, 0.0021], ["Sr", 0.1922, 0.4819, 0.5496], ["Y", 0.0091, 0.8083, 0.1675], ["Y", 0.3506, 0.1528, 0.1078], ["Sr", 0.3538, 0.8987, 0.616], ["Y", 0.653, 0.7172, 0.6333], ["O", 0.359, 0.7531, 0.0757], ["O", 0.0229, 0.39, 0.4685], ["O", 0.8736, 0.762, 0.0311], ["N", 0.4189, 0.5674, 0.2489], ["O", 0.2422, 0.2961, 0.684], ["O", 0.7876, 0.1502, 0.2623], ["Y", 0.7072, 0.6491, 0.907], ["Y", 0.1076, 0.7669, 0.4262], ["O", 0.6535, 0.3673, 0.2638], ["Y", 0.0973, 0.9821, 0.6338], ["Sr", 0.1968, 0.8532, 0.9569], ["Y", 0.531, 0.6706, 0.139], ["Sr", 0.7146, 0.8588, 0.1384], ["Y", 0.0797, 0.3238, 0.0977], ["O", 0.9516, 0.9715, 0.2486], ["O", 0.035, 0.7558, 0.8252], ["O", 0.2232, 0.2321, 0.9959], ["O", 0.1808, 0.811, 0.5981], ["N", 0.1945, 0.0661, 0.4924], ["Y", 0.5621, 0.8829, 0.3991], ["Y", 0.3412, 0.8835, 0.2126], ["O", 0.2236, 0.9859, 0.7781], ["O", 0.7986, 0.4801, 0.4183], ["Y", 0.6547, 0.3801, 0.7339], ["O", 0.9253, 0.4053, 0.19], ["O", 0.6086, 0.771, 0.9926], ["Y", 0.3614, 0.132, 0.4155], ["O", 0.4341, 0.1423, 0.5976], ["O", 0.2055, 0.4272, 0.1861], ["Y", 0.8824, 0.3694, 0.8959], ["O", 0.6006, 0.349, 0.5605], ["Y", 0.5247, 0.3797, 0.9872], ["Y", 0.9259, 0.7777, 0.6577], ["O", 0.5253, 0.8435, 0.2191], ["O", 0.9576, 0.2251, 0.9903], ["O", 0.2849, 0.5394, 0.7126], ["N", 0.4777, 0.3551, 0.8011], ["Y", 0.6512, 0.1394, 0.9158], ["Y", 0.9048, 0.0963, 0.1171], ["O", 0.9788, 0.8912, 0.5095], ["O", 0.8479, 0.3877, 0.7113], ["O", 0.422, 0.249, 0.2623], ["O", 0.7043, 0.6381, 0.217], ["Y", 0.1259, 0.2342, 0.5474], ["Y", 0.9912, 0.6248, 0.9599], ["O", 0.1617, 0.8639, 0.271], ["O", 0.0505, 0.4415, 0.9359], ["O", 0.2843, 0.0639, 0.2558], ["Y", 0.795, 0.6827, 0.3726], ["Y", 0.6029, 0.1946, 0.2504], ["O", 0.8342, 0.5264, 0.9752], ["Y", 0.1827, 0.6911, 0.7308], ["Y", 0.6126, 0.4691, 0.4198], ["O", 0.2799, 0.2989, 0.453], ["O", 0.7376, 0.8615, 0.3524], ["O", 0.0413, 0.6154, 0.6217], ["Y", 0.8817, 0.8974, 0.8996], ["O", 0.2143, 0.6136, 0.4004], ["O", 0.9427, 0.1547, 0.4697], ["N", 0.9664, 0.7053, 0.322], ["O", 0.032, 0.1953, 0.2305], ["O", 0.5575, 0.882, 0.5989], ["O", 0.7836, 0.7725, 0.7781], ["O", 0.0167, 0.9636, 0.0095], ["Sr", 0.3521, 0.1397, 0.7935], ["Y", 0.4156, 0.3333, 0.6095], ["Y", 0.905, 0.4966, 0.5717], ["Y", 0.396, 0.649, 0.4114], ["O", 0.0403, 0.1611, 0.6925], ["O", 0.9316, 0.9696, 0.7342], ["O", 0.7526, 0.0385, 0.5524], ["Y", 0.2788, 0.591, 0.1056], ["N", 0.1151, 0.6788, 0.0744], ["O", 0.7011, 0.3238, 0.9305], ["O", 0.3465, 0.7484, 0.7966], ["O", 0.5336, 0.0412, 0.8205], ["O", 0.3398, 0.9901, 0.0394], ["Y", 0.1148, 0.0425, 0.3198], ["Sr", 0.0925, 0.114, 0.8857], ["Sr", 0.0543, 0.5266, 0.2888], ["Y", 0.4327, 0.5765, 0.8081], ["O", 0.5883, 0.6618, 0.4596], ["O", 0.8158, 0.6699, 0.5643], ["O", 0.3702, 0.5035, 0.9705], ["O", 0.7105, 0.1758, 0.7428], ["N", 0.6125, 0.5808, 0.7555], ["O", 0.5392, 0.0657, 0.3748], ["Y", 0.8477, 0.9953, 0.4038], ["Sr", 0.2355, 0.3952, 0.8583], ["O", 0.3822, 0.8383, 0.4085], ["O", 0.5339, 0.1957, 0.0623], ["Sr", 0.4584, 0.8756, 0.9176], ["Y", 0.8645, 0.1366, 0.65], ["Y", 0.3427, 0.4044, 0.3112], ["Y", 0.5971, 0.0613, 0.6392], ["Y", 0.896, 0.2887, 0.3411], ["Y", 0.7535, 0.4806, 0.1469], ["O", 0.6071, 0.5316, 0.0318], ["O", 0.4182, 0.4739, 0.4791]]}, "run_times": ["r²SCAN and HSE06 on the channel's crystal in our DFT code (8 atoms): 227 s on 16 vCPUs (AMD EPYC).", "melt, quench and vibrations of the glass with PET-MAD, 6 runs (105 atoms): 1,587 to 2,153 s each on 4 vCPUs (AMD EPYC).", "r²SCAN relaxation of the glass in our DFT code, 6 runs (105 atoms): 114 to 481 s each on 16 vCPUs (AMD EPYC, Intel Xeon).", "levels of the glass in our DFT code, once with HSE06 and twice with dielectric-dependent PBE0, 6 runs (105 atoms): 226 to 676 s each on 16 vCPUs (AMD EPYC, Intel Xeon).", "melt and quench of the insulator on the channel with PET-MAD, 10 runs (220 atoms): 1,095 to 3,314 s each on 16 vCPUs (AMD EPYC).", "r²SCAN relaxation of the stack in our DFT code, 10 runs (220 atoms): 215 to 491 s each on 16 vCPUs (AMD EPYC, Intel Xeon)."]}